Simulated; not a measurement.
{"formula": "PdCu5Au6", "space_group": "Cmmm", "property": "relaxed structure and formation energy", "method": {"name": "r²SCAN", "program": "our DFT code", "known_error": "On alloys and other crystals with few anions or none in our tests, it missed measured formation enthalpies by 0.05 eV per atom and volumes by 1.5% on average. Its competing phases and elements may have used any of our builds. Put on one zero, their energies agreed within 0.13 meV per atom in nine of ten, but about one magnetic run in fifty ended in another state."}, "notes": ["A learned potential took the relaxation's first steps, and DFT finished it. No distortion of lower symmetry was looked for, except any that an order of spins or orbitals brings, so the crystal may be unstable against one.", "The values with spin–orbit coupling rest on a further run, with no atom moved. All the others leave it out. In our tests on six compounds, our DFT code and VASP differed by 0.01 eV per atom on average in the coupling's effect on the formation energy.", "The hull is built from a list of measured and predicted phases of these elements, in the same method. Most of those were relaxed by a learned potential and then loosely by DFT, which in a few left the potential's cell as it was.", "In our tests the cohesive energies of 22 transition metals missed by 0.4 eV per atom on average, and a compound carries its elements' errors in proportion.", "The states at the Fermi level are averaged over about 0.1 eV.", "A label such as Cu1 counts that element's sites, in the structure's order.", "The formation energy is relative to fcc Pd (ferromagnetic in r²SCAN, unlike the real metal; the moments lower that metal by about 10 meV per Pd atom), fcc Cu and fcc Au."], "values": {"formation_energy_eV_per_atom": -0.072, "energy_above_hull_meV_per_atom": 8, "cohesive_energy_eV_per_atom": 3.75, "band_gap_eV": 0.0, "states_at_fermi_level_per_eV_per_atom": 0.29, "unenhanced_sommerfeld_coefficient_mJ_per_K2_per_mol_of_atoms": 0.68, "density_g_per_cm3": 14.98, "volume_Å3_per_atom": 14.84, "magnetic_order": "none", "formation_energy_with_spin_orbit_eV_per_atom": -0.086, "band_gap_with_spin_orbit_eV": 0.0, "states_at_fermi_level_with_spin_orbit_per_eV_per_atom": 0.3, "dimensions_of_bonding": 3, "is_polar": false, "nearest_neighbours_Å": {"Cu–Au": 2.66, "Pd–Au": 2.76}, "neighbours": {"Pd": "8 Au (4 at 2.76 and 4 at 2.79 Å) and 4 Cu at 2.83 Å [cuboctahedron]", "Cu1": "8 Au (4 at 2.66 and 4 at 2.72 Å) and 4 Cu at 2.85 Å [cuboctahedron]", "Cu2": "8 Au (6 at 2.74 and 2 at 2.77 Å), 2 Pd at 2.83 Å and 2 Cu at 2.88 Å [cuboctahedron]", "Cu3": "8 Au (4 at 2.67 and 4 at 2.71 Å) and 4 Cu (2 at 2.82 and 2 at 2.85 Å) [cuboctahedron]", "Au1": "6 Cu (2 at 2.66, 2 at 2.67 and 2 at 2.77 Å), 2 Pd at 2.79 Å and 4 Au at 2.86 Å [cuboctahedron]", "Au2": "7 Cu at 2.67 to 2.74 Å, 1 Pd at 2.76 Å and 4 Au (2 at 2.81 and 2 at 2.86 Å) [cuboctahedron]"}, "lowest_mixture_of_other_formulas": [{"formula": "CuAu2", "space_group": "I4/mmm", "share_of_atoms": 0.5, "formation_energy_eV_per_atom": -0.046, "structure_is_from": "Alexandria"}, {"formula": "PdCu3Au2", "space_group": "P4/nmm", "share_of_atoms": 0.5, "formation_energy_eV_per_atom": -0.115, "structure_is_from": "our own calculations"}], "energy_above_that_mixture_meV_per_atom": 8}, "structure": {"cell": {"a": 4.023, "b": 12.057, "c": 7.341}, "sites": [["Pd", "2a", 0, 0, 0], ["Cu", "2d", 0, 0, 0.5], ["Cu", "4i", 0, 0.3353, 0], ["Cu", "4j", 0, 0.3321, 0.5], ["Au", "4l", 0, 0.5, 0.2633], ["Au", "8n", 0, 0.1689, 0.2534]], "relaxed_in": "r²SCAN", "before_relaxation": {"source": "a calculated one from the Alexandria database", "space_group": "Cmmm", "cell": {"a": 4.082, "b": 12.246, "c": 7.389}, "sites": [["Pd", "2a", 0, 0, 0], ["Cu", "2d", 0, 0, 0.5], ["Cu", "4i", 0, 0.3355, 0], ["Cu", "4j", 0, 0.3323, 0.5], ["Au", "4l", 0, 0.5, 0.2632], ["Au", "8n", 0, 0.1689, 0.2531]]}}, "notes_on_the_results": {"notes": ["Another structure of this formula, one from Alexandria in space group Immm, lies 2 meV per atom below the crystal, which counts as a tie, and has nearly the same volume.", "No lower state came from starting with parallel spins."]}, "run_times": {"relaxation_and_ground_state": ["The learned potential PET-MAD, first guess at the structure, which DFT may not use (12 atoms): 10 s on 4 vCPUs (Intel Xeon).", "Our DFT code, r²SCAN single point, 5 runs (12 atoms): from 11 s (192 k-points, light settings) to 42 s (480 k-points) on 4 vCPUs (Intel Xeon), summing to 1.8 min.", "Our DFT code, r²SCAN relaxation, 2 runs (12 atoms, 8 steps): 24 s (480 k-points) and 29 s (216 k-points) on 16 vCPUs (Intel Xeon).", "Our DFT code, r²SCAN single point with band energies (12 atoms, 240 k-points, bands at 204 k-points): 22 s on 16 vCPUs (Intel Xeon).", "Our DFT code, r²SCAN single point with density of states (12 atoms, 96 k-points, 768-point k-mesh for the density of states): 18 s on 16 vCPUs (Intel Xeon).", "Our DFT code, r²SCAN+SOC single point with density of states (12 atoms, 96 k-points, 768-point k-mesh for the density of states): 52 s on 16 vCPUs (Intel Xeon).", "Together these used 47 vCPU-minutes."]}}